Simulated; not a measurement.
{"formula": "Ga3AlSb4", "space_group": "P-43m", "property": "phonon-limited carrier mobility", "of": {"carriers": "electrons"}, "method": {"name": "An attempt at the iterated Boltzmann equation with all phonons and electron–phonon matrix elements in PBEsol at the structure given, dipoles and quadrupoles included, on bands that our own script fitted to HSE06's, with spin–orbit coupling in the bands but not in the permittivities", "program": "ABINIT 10.8.3, and our DFT code for HSE06's bands"}, "notes": ["The mobility is the ordered model's. Order can split the bands' edges, and scattering by disorder is left out, so the disordered alloy's may be several times lower.", "The remaining notes are on the crystal's structure and ground state.", "Without spin–orbit coupling, a narrow gap in r²SCAN+rVV10 of a compound of Sb, Te, Hg or Tl can be too wide as well as too narrow.", "With spin–orbit coupling a gap in r²SCAN+rVV10 is usually too narrow, so it needn't be nearer the real one than the gap without."], "caution": "Some of these results are doubtful; see the notes after them.", "values": {"drift_mobility_300K_cm2_per_V_s": null}, "structure": {"cell": {"a": 6.119}, "sites": [["Ga", "3c", 0, 0.5, 0.5], ["Al", "1a", 0, 0, 0], ["Sb", "4e", 0.2507, 0.2507, 0.2507]], "relaxed_in": "r²SCAN+rVV10", "starting_structure": "an ordered model of a disordered alloy, made by putting other elements into a structure from the Materials Project or the Crystallography Open Database and relaxing it with the learned potential PET-OMat"}, "ground_state": {"method": "r²SCAN+rVV10", "program": "our DFT code", "energy_above_hull_meV_per_atom": 2, "magnetic_order": "none"}, "notes_on_the_results": {"notes": ["No value is given, since with spin–orbit coupling, PBEsol leaves only 0.08 eV between the valence and conduction states at the band edge, and may even have them in the wrong order.", "The run's numbers follow all the same, and may be far off. Its mobility at 300 K came out at 2,400 cm²/(V s).", "The electrons lie in one valley at R. The band's next minimum is 0.04 eV further from the gap, in one valley at Γ. HSE06 can misplace one valley against another by 0.1 eV, which could change the mobility severalfold. The band nearest the gap holds 71% of the electrons, and the next bands hold the rest.", "Averaged over the electrons at 300 K, their conductivity mass is 0.18 mₑ and their density-of-states mass 0.36 mₑ. The mobility and that conductivity mass imply that they lose their momentum every 250 fs.", "With PBEsol's gap widened by 0.74 eV, and without spin–orbit coupling, the electronic permittivity is 13.9 and the static one 15.1. The difference between their inverses, 0.0058, and the polar phonons' energy set how strongly those of long wavelength scatter. The highest phonon has 39 meV. At shorter wavelengths the scattering keeps more of PBEsol's own screening.", "With a third as many wavevectors for the carriers, the mobility is 8% higher, so a finer mesh would probably lower it further."], "on_the_method": {"known_error": "It leaves out defects, dopants, polarons and two-phonon scattering, and our tests, in which ten mobilities came out 0.7 to 3.2 times those measured, had no run that failed a check, as this one did."}}, "run_times": {"this_property": ["ABINIT, PBEsol search for band valleys with its ground state (8 atoms, bands with spin–orbit coupling): 35 min on 32 vCPUs (Intel Xeon).", "ABINIT, PBEsol DFPT electron–phonon coupling with its ground state and iterative Boltzmann mobilities (8 atoms, 3×3×3 q-mesh, k-meshes up to 58×58×58 near the band edge, bands with spin–orbit coupling): 4.2 h on 60 vCPUs (Intel Xeon)."]}}